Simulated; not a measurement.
{"formula": "PtF4", "space_group": "Fdd2", "property": "Seebeck coefficient against doping and temperature", "of": {"carriers": "holes"}, "method": {"name": "Boltzmann equation at a constant relaxation time, on r²SCAN's bands with spin–orbit coupling", "program": "The DFT code and BoltzTraP2 26.3.1"}, "notes": ["BoltzTraP2 interpolated the bands from 152 k-points that symmetry leaves distinct, and misses further points near the edges by about 1 meV.", "Each mass is that of one parabolic band with as many holes and the same conductivity or Seebeck coefficient.", "The values without an axis are for grains of all orientations side by side.", "While one sign of carrier conducts, the coefficient depends on how the relaxation time changes with energy, and not on its length. The second set of values has scattering in proportion to the density of states, which in doped crystals missed measurements by more, nearly always falling short, and sometimes had the wrong sign.", "Doping only moves the Fermi level in the static crystal's bands, which is crude at 10²¹ per cm³. Phonon drag and polarons are left out, and whether the crystal can be so doped or so heated isn't calculated.", "The remaining notes are on the crystal's structure and ground state.", "In our tests on compounds of Rh, Ir, Pd, Pt or Au with oxygen or a halogen, the gap in r²SCAN was typically 30 to 50% narrower than HSE06's, which may itself be too wide.", "With spin–orbit coupling a gap in r²SCAN is usually too narrow, so it needn't be nearer the real one than the gap without."], "caution": "Some of these results are doubtful; see the notes after them.", "structure": {"cell": {"a": 9.289, "b": 9.564, "c": 5.739}, "sites": [["Pt", "8a", 0, 0, 0], ["F", "16b", 0.1181, 0.0858, 0.7768], ["F", "16b", 0.1199, 0.0878, 0.2601]], "relaxed_in": "r²SCAN", "starting_structure": "a measured one from the Crystallography Open Database"}, "values": {"net_doping_per_cm3": [1e+18, 1e+19, 1e+20, 1e+21], "seebeck_coefficient_microvolt_per_K": {"300 K": [802, 604, 405, 204], "600 K": [845, 647, 448, 249], "900 K": [842, 676, 477, 278]}, "seebeck_coefficient_with_scattering_by_density_of_states_microvolt_per_K": {"300 K": [822, 624, 425, 226], "600 K": [856, 658, 459, 259], "900 K": [848, 685, 486, 287]}, "seebeck_coefficient_by_axis_microvolt_per_K": {"a": {"300 K": [798, 600, 401, 200], "600 K": [848, 650, 451, 252], "900 K": [851, 685, 487, 289]}, "b": {"300 K": [799, 601, 402, 200], "600 K": [840, 642, 444, 244], "900 K": [842, 670, 472, 273]}, "c": {"300 K": [823, 624, 426, 223], "600 K": [852, 654, 456, 254], "900 K": [824, 671, 473, 272]}}, "conductivity_over_relaxation_time_1e18_per_ohm_m_s": {"300 K": [0.0018, 0.018, 0.18, 1.7], "600 K": [0.0014, 0.014, 0.13, 1.3], "900 K": [0.0012, 0.011, 0.11, 1.1]}, "conductivity_over_relaxation_time_by_axis_1e18_per_ohm_m_s": {"a": {"300 K": [0.0019, 0.019, 0.18, 1.7], "600 K": [0.0014, 0.014, 0.14, 1.3], "900 K": [0.0012, 0.012, 0.12, 1.2]}, "b": {"300 K": [0.0027, 0.027, 0.27, 2.5], "600 K": [0.002, 0.02, 0.2, 1.9], "900 K": [0.0017, 0.016, 0.16, 1.6]}, "c": {"300 K": [0.00078, 0.0078, 0.078, 0.78], "600 K": [0.00068, 0.0068, 0.067, 0.66], "900 K": [0.00059, 0.0057, 0.057, 0.56]}}, "undoped_seebeck_coefficient_microvolt_per_K": {"900 K": -462}, "undoped_seebeck_coefficient_with_scattering_by_density_of_states_microvolt_per_K": {"900 K": -516}, "undoped_seebeck_coefficient_by_axis_microvolt_per_K": {"a": {"900 K": -465}, "b": {"900 K": -391}, "c": {"900 K": -593}}, "undoped_conductivity_over_relaxation_time_1e18_per_ohm_m_s": {"900 K": 0.00031}, "undoped_conductivity_over_relaxation_time_by_axis_1e18_per_ohm_m_s": {"a": {"900 K": 0.00033}, "b": {"900 K": 0.0004}, "c": {"900 K": 0.00021}}, "undoped_carriers_of_each_sign_per_cm3": {"900 K": 7.7e+16}, "fermi_level_below_the_valence_band_top_eV": {"300 K": [-0.2, -0.14, -0.08, -0.01], "600 K": [-0.43, -0.31, -0.19, -0.07], "900 K": [-0.67, -0.5, -0.32, -0.13]}, "conductivity_mass_in_electron_masses": {"300 K": [16, 16, 16, 17], "600 K": [21, 21, 21, 22], "900 K": [25, 25, 25, 26]}, "seebeck_mass_in_electron_masses": {"300 K": [11, 11, 11, 9.9], "600 K": [7.6, 7.6, 7.6, 7.2], "900 K": [6.4, 6.4, 6.3, 6.2]}, "highest_power_factor_over_relaxation_time_1e10_W_per_m_K2_s": {"300 K": 6.9, "600 K": 8.0, "900 K": 8.5}, "doping_at_that_power_factor_per_cm3": {"300 K": 1e+21, "600 K": 1e+21, "900 K": 1e+21}, "seebeck_coefficient_at_that_power_factor_microvolt_per_K": {"300 K": 204, "600 K": 249, "900 K": 278}, "gap_of_these_bands_eV": 1.71}, "ground_state": {"method": "r²SCAN", "program": "dft", "energy_above_hull_meV_per_atom": 0, "magnetic_order": "none"}, "notes_on_the_results": {"notes": ["The undoped crystal's own electrons and holes change the coefficient by 10 μV/K or more up to 10¹⁸ per cm³ at 900 K, and the second set's often at heavier doping and lower temperature too. Those values hang on the gap, and on giving electrons and holes the same relaxation time. r²SCAN usually makes a gap too narrow. HSE06 gives these bands a gap of 3.33 eV.", "The holes are so heavy that they may hop rather than move in bands, which the calculation assumes.", "The bands have a gap of 1.71 eV, against a gap of 1.84 eV without spin–orbit coupling.", "Within 0.3 eV of their top, the valence bands have maxima at a point near k = (0, 0.52, 0.21) (2 valleys, with one spin), at the zone-boundary point k = (1, 0, 0) (one valley, with one spin, 0.06 eV lower), at the zone-boundary point k = (0.5, 0.5, 0.5) (4 valleys, with one spin, 0.10 eV lower), at the zone-boundary point k = (1, 0, 0) (one valley, with one spin, 0.25 eV lower) and further off at other points. Here k is in the reciprocal axes of the conventional cell. Valleys with a barrier of under 15 meV between them count as one. Where the coupling parts the spins, a valley that is named for a point may lie beside it.", "The undoped values hang on the gap, and the coefficient above all on the assumption that electrons and holes have the same relaxation time. At 900 K they hold only for a perfect crystal, since a real one's defects can outnumber so few carriers. At 900 K the coefficient can be tens of μV/K off, since the sums count no state over 18 kT from the Fermi level. At 300 and 600 K the gap is too wide for the sums to give them.", "The highest power factor is sought among the dopings of 10¹⁷ to 10²¹ per cm³ that give the coefficient the carriers' own sign, and leave the Fermi level within 0.5 eV of the gap. At 300, 600 and 900 K it is still rising at one of those limits."], "on_the_method": {"known_error": "In our only tests with gaps over 1 eV in r²SCAN, on three oxides and TiCoSb, whose gaps reach 2.2 eV, it fell short of all 14 measured coefficients, typically by a third."}}, "run_times": {"this_property": ["r²SCAN+SOC single point with band energies, 2 runs (10 atoms, 72 k-points): 14 s (bands at 58 k-points) and 21 s (bands at 130 k-points) on 16 vCPUs (AMD EPYC).", "r²SCAN+SOC single point with band energies (10 atoms, 72 k-points, bands at 4 k-points): 18 s on 4 vCPUs (AMD EPYC).", "BoltzTraP2, band interpolation and Boltzmann transport (10 atoms, 18 bands, 152 irreducible k-points): 13 s on 4 vCPUs (AMD EPYC).", "BoltzTraP2, band interpolation and search for valleys (10 atoms, 18 bands, 152 irreducible k-points): 4 s on 4 vCPUs (AMD EPYC).", "Together these used 12 vCPU-minutes."]}}